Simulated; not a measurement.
{"material": "amorphous TeO₂", "defect": "holes trapped by the film itself, singly and as a closed-shell pair", "method": "These results are calculated by density functional theory, in the hybrid HSE06 unless a key names another functional. The film is modelled by 6 periodic cells, with no surface, which were chosen from 8 for a low energy and a wide gap. First the learned potential PET-MAD-S 1.6 quenched them from the melt at about 50 K/ps, with springs to keep hot anions from pairing. r²SCAN then aged each by keeping whichever of over 100 local disturbances lowered it, and r²SCAN+rVV10 relaxed it to zero stress. Plain r²SCAN then relaxed its atoms once more. Each site is one cell, with the deepest trap that was found in it at each charge. A pair can lie elsewhere than a single carrier, or switch several bonds, so U needn't be one trap's. Our plane-wave PAW DFT code relaxed each charge at fixed volume and spin, first in r²SCAN (500 eV) from distorted starts and from the neighbouring charges' structures, and then in HSE06 (450 eV) from the best of those, at Γ. Spin–orbit coupling and zero-point motion are left out. Charged cells have Kumagai and Oba's correction, and vertical levels that of Gake et al., both in our own code, with the film's dielectric constants from perturbation theory in r²SCAN, at Γ in one to three of its cells.", "known_error": "In our tests, mostly on vacancies, H and main-group guests in oxides and nitrides, a site's thermodynamic level in HSE06 moved by 0.05 eV in VASP at the same structures (root mean square), by 0.2 in a cell four times as large, and by 0.2 with 60% more starts, which moved a mean of six sites by 0.1. Most hardly moved, and a few by 1 eV or more. Those starts moved HSE06's vertical levels by 0.4 eV, and formation energies in both HSE06 and r²SCAN by 0.2, apart from two sites in Si₃N₄. Where we compared them, HSE06's gaps of such cells lay from about 1.5 eV under measured ones (SiO₂ and AlN) to about 1 over (Nb₂O₅), so whether a level near an edge is in a real film's gap isn't settled.", "check_against_measurements": "In HSE06, eleven vertical levels in amorphous oxides were 0.9 eV from measured absorption, photoemission and detrapping energies (root mean square), which misses our bar of 0.6, though an absorption also has the attraction that these leave out. The error in a change was 1.2 eV, against 2.1 for predicting none. HSE06's thermodynamic levels in two silicate glasses failed against redox potentials in melts: under 80% of pairs were in order, and changes were worse than predicting none. A melt compensates each charge and these cells don't, and the errors follow the defect's charge, by about 1 eV for each unit.", "definitions": "A level is the Fermi level at which two relaxed charges are equal in energy, whatever barrier lies between them. A vertical level keeps the atoms of its first charge, and has no attraction between electron and hole. Each method's edges are its own highest filled and lowest empty levels of the same cell with nothing added. They can be tail states, and they and the film's own traps can lie on the miscoordinated atoms that a fast quench leaves. U is the level at which a charge gains an electron less that at which it loses one. A carrier counts as spread if under about half of it lies in a sphere of 15 atoms' volume. So small a cell can't hold a shallow, hydrogen-like state. A state with no unpaired electron is spin-restricted. Each method has its own state of each charge, which is the lowest that it found, except that one with a spread carrier has to be 0.7 eV lower to count. Charges that weren't tried can be lower, as the film itself can trap further carriers. A bond is any contact within 0.45 Å of the covalent radii's sum that no third atom bridges at over 80°. An atom's spin or share is that in its Voronoi cell.", "charges_tried": ["+2", "+1", "0"], "site": "4 of 6", "the_host_cells_atoms_by_number_of_bonds_in_r2scan": {"O": {"1": 3, "2": 59, "3": 6}, "Te": {"3": 8, "4": 15, "5": 11}}, "structure_before_relaxing_made_from_the_r2scan_host": {"lattice_angstrom": [[12.537, -0.058, 0.458], [-0.056, 11.544, 0.26], [0.458, 0.265, 11.559]], "positions_angstrom": {"O1": [10.78, 6.25, 7.0], "O2": [3.38, 7.62, 10.24], "O3": [12.35, 3.47, 6.59], "O4": [8.45, 5.75, 5.36], "O5": [10.99, 3.39, 11.59], "O6": [0.16, 9.71, 6.45], "O7": [2.92, 10.2, 11.82], "O8": [7.01, 1.0, 10.24], "O9": [11.35, 1.76, 4.79], "O10": [3.28, 4.28, 3.96], "O11": [6.28, 2.68, 6.14], "O12": [9.64, 2.76, 2.69], "O13": [7.9, 2.53, 0.79], "O14": [8.27, 0.73, 6.98], "O15": [9.73, 3.59, 6.33], "O16": [2.31, -0.44, 7.22], "O17": [4.28, 2.74, 9.45], "O18": [11.48, 2.67, 8.94], "O19": [4.43, 6.4, 12.42], "O20": [1.34, 10.95, 2.54], "O21": [1.52, 6.46, 3.62], "O22": [1.85, 5.16, 6.07], "O23": [5.46, 1.57, 0.75], "O24": [4.84, 11.61, 3.21], "O25": [7.72, 4.66, 2.72], "O26": [6.37, 2.29, 3.36], "O27": [4.58, 11.33, 9.63], "O28": [5.67, 8.5, 7.51], "O29": [2.14, 4.3, 10.76], "O30": [10.29, 7.3, 3.62], "O31": [10.35, 7.36, 0.86], "O32": [10.05, 8.6, 7.93], "O33": [11.82, 0.86, 2.49], "O34": [3.6, 8.21, 2.86], "O35": [6.98, 10.05, 10.44], "O36": [2.9, 8.18, 7.57], "O37": [4.67, 8.63, 0.32], "O38": [9.63, 0.25, 1.19], "O39": [6.56, 9.25, 3.88], "O40": [3.01, 2.3, 0.75], "O41": [5.58, 5.67, 7.06], "O42": [5.93, 11.35, 5.8], "O43": [8.91, 8.07, 10.22], "O44": [6.93, 10.94, 1.59], "O45": [7.34, 8.33, 0.96], "O46": [5.19, 3.94, 1.49], "O47": [10.16, 10.73, 6.66], "O48": [1.02, 9.2, 9.26], "O49": [8.82, 2.9, 9.76], "O50": [11.47, 10.47, 4.43], "O51": [7.74, 7.01, 8.02], "O52": [1.34, 2.24, 2.89], "O53": [12.22, 9.39, 1.2], "O54": [3.96, 9.32, 5.34], "O55": [3.1, 5.12, 8.42], "O56": [9.08, 9.53, 2.62], "O57": [1.91, 1.06, 9.57], "O58": [4.04, 6.66, 5.15], "O59": [2.25, 2.69, 7.28], "O60": [9.95, 11.22, 9.35], "O61": [6.67, 5.86, 0.29], "O62": [8.89, 8.91, 5.25], "O63": [5.78, 4.79, 4.5], "O64": [1.53, 4.6, 1.81], "O65": [11.48, 7.15, 9.66], "O66": [12.71, 0.88, 6.87], "O67": [0.73, 7.44, 10.99], "O68": [10.93, 4.95, 2.21], "Te69": [3.86, 4.52, 10.01], "Te70": [11.04, 2.03, 6.73], "Te71": [0.45, 0.61, 3.63], "Te72": [7.11, 2.78, 10.92], "Te73": [6.55, 11.16, 3.78], "Te74": [8.9, 10.4, 8.1], "Te75": [4.1, 9.6, 7.18], "Te76": [10.44, 2.04, 10.33], "Te77": [5.58, 5.74, 1.83], "Te78": [5.58, 11.17, 11.2], "Te79": [6.41, 1.03, 6.96], "Te80": [9.97, 0.86, 2.95], "Te81": [11.49, 6.75, 2.25], "Te82": [1.1, 4.16, 7.5], "Te83": [0.91, 10.87, 0.69], "Te84": [8.3, 8.12, 3.68], "Te85": [2.99, 7.88, 0.73], "Te86": [4.61, 2.18, 2.3], "Te87": [9.21, 4.03, 1.27], "Te88": [3.28, 1.3, 8.41], "Te89": [4.22, 4.83, 5.76], "Te90": [11.85, 8.58, 10.97], "Te91": [7.32, 3.64, 4.33], "Te92": [8.41, 10.08, 0.89], "Te93": [2.71, 7.94, 4.46], "Te94": [1.26, 2.94, 0.89], "Te95": [0.41, 11.0, 7.84], "Te96": [10.24, 5.22, 5.53], "Te97": [9.75, 6.88, 8.78], "Te98": [1.85, 7.46, 9.15], "Te99": [1.41, 4.57, 3.79], "Te100": [6.65, 7.13, 6.54], "Te101": [11.05, 9.24, 5.81], "Te102": [7.05, 8.03, 10.84]}}, "gap_in_hse06_ev": 3.91, "gap_in_r2scan_ev": 3.1, "levels": [{"charges": "+2/+1", "above_valence_edge_in_hse06_ev": 1.2, "below_conduction_edge_in_hse06_ev": 2.71, "above_valence_edge_in_r2scan_ev": 0.63}, {"charges": "+1/0", "above_valence_edge_in_hse06_ev": 0.73, "below_conduction_edge_in_hse06_ev": 3.17, "above_valence_edge_in_r2scan_ev": 0.33}, {"charges": "+2/0", "above_valence_edge_in_hse06_ev": 0.97, "below_conduction_edge_in_hse06_ev": 2.94, "above_valence_edge_in_r2scan_ev": 0.48}], "vertical_levels": [{"from_charge": "+1", "to_charge": "+2", "above_valence_edge_in_hse06_ev": -0.24, "below_conduction_edge_in_hse06_ev": 4.15, "notes_on_hse06": ["Here it lies within the valence band."]}, {"from_charge": "+1", "to_charge": "0", "above_valence_edge_in_hse06_ev": 2.01, "below_conduction_edge_in_hse06_ev": 1.9}], "u_by_charge_in_hse06_ev": {"+1": -0.47}, "gained_by_the_glass_itself_in_hse06_ev": 0.01, "states_in_hse06": [{"charge": "+2", "unpaired_electrons": 0, "carriers": "bound", "lowest_of_the_charges_tried_at_fermi_levels": "below 0.97 eV", "correction_included_in_hse06_ev": 0.08, "trapped_pairs": [{"what": "two holes, on a Te that five or six short bonds show to be hexavalent", "mainly_on": [{"atom": "Te70", "bonds": "O at 1.82, O at 1.86, O at 1.86, O at 1.91, O at 1.92 Å"}]}], "unpaired_electrons_tried_in_either_method": [0], "starts": {"HSE06": 2, "r²SCAN": 9}, "largest_force_ev_per_angstrom": 0.039, "relaxed_positions_of_atoms_that_moved_over_0.15_angstrom": {"O1": [10.68, 6.31, 6.84], "O2": [3.43, 7.78, 10.3], "O3": [12.58, 3.72, 6.65], "O4": [8.45, 5.41, 5.32], "O5": [10.8, 3.36, 11.21], "O7": [3.06, 10.3, 11.98], "O9": [11.24, 1.82, 4.95], "O11": [6.53, 2.78, 6.12], "O12": [9.72, 2.71, 2.4], "O13": [7.82, 2.49, 0.62], "O14": [8.37, 0.8, 7.16], "O15": [9.89, 3.5, 6.54], "O17": [4.09, 2.48, 9.7], "O18": [11.11, 2.37, 8.62], "O19": [4.32, 6.39, 12.56], "O22": [2.27, 5.23, 6.26], "O25": [7.83, 4.61, 2.6], "O27": [4.6, 11.16, 9.59], "O29": [1.74, 4.29, 10.75], "O30": [10.23, 7.13, 3.6], "O36": [3.04, 8.25, 7.62], "O38": [9.69, 0.19, 1.01], "O40": [2.71, 2.59, 0.61], "O41": [5.46, 5.77, 7.08], "O42": [6.14, 11.45, 5.78], "O49": [8.49, 3.01, 9.59], "O51": [7.71, 6.87, 8.08], "O53": [12.35, 9.53, 1.11], "O55": [3.2, 4.86, 8.71], "O57": [1.84, 0.75, 9.46], "O58": [4.18, 6.6, 4.97], "O59": [2.26, 2.66, 7.45], "O61": [6.52, 5.85, 0.25], "O63": [5.98, 4.82, 4.46], "O64": [1.27, 4.66, 1.85], "O68": [10.86, 4.93, 1.96], "Te69": [3.62, 4.15, 10.51], "Te70": [11.4, 2.34, 6.73], "Te72": [6.89, 2.79, 10.89], "Te76": [9.99, 2.01, 10.16], "Te79": [6.54, 1.14, 6.94], "Te80": [9.91, 0.83, 2.71], "Te82": [1.55, 4.36, 7.77], "Te83": [1.04, 10.97, 0.74], "Te87": [9.13, 4.03, 1.11], "Te91": [7.47, 3.67, 4.29], "Te92": [8.34, 9.93, 0.83], "Te94": [0.9, 3.01, 0.96], "Te98": [1.97, 7.56, 9.19]}}, {"charge": "+1", "unpaired_electrons": 1, "carriers": "bound", "correction_included_in_hse06_ev": 0.04, "atoms_with_most_spin": [{"atom": "Te70", "spin": 0.31, "bonds": "O at 1.86, O at 1.95, O at 1.96, O at 2.00, O at 2.09 Å"}, {"atom": "O18", "spin": 0.16, "bonds": "Te at 1.88, Te at 2.09 Å"}, {"atom": "O66", "spin": 0.15, "bonds": "Te at 1.95, Te at 1.96 Å"}, {"atom": "O9", "spin": 0.14, "bonds": "Te at 1.95, Te at 2.17 Å"}], "other_minima": [{"uncorrected_energy_over_this_in_hse06_ev": 0.3, "unpaired_electrons": 1}], "unpaired_electrons_tried_in_either_method": [1], "starts": {"HSE06": 6, "r²SCAN": 7}, "largest_force_ev_per_angstrom": 0.022, "relaxed_positions_of_atoms_that_moved_over_0.15_angstrom": {"O1": [10.68, 6.29, 6.89], "O3": [12.48, 3.54, 6.64], "O4": [8.44, 5.47, 5.3], "O5": [10.84, 3.36, 11.39], "O12": [9.66, 2.72, 2.53], "O15": [9.82, 3.52, 6.44], "O16": [2.31, -0.53, 7.06], "O17": [4.02, 2.47, 9.64], "O18": [11.25, 2.55, 8.79], "O22": [2.07, 5.16, 6.2], "O29": [1.74, 4.37, 10.76], "O30": [10.19, 7.18, 3.58], "O40": [2.74, 2.64, 0.56], "O42": [6.06, 11.44, 5.75], "O49": [8.61, 2.93, 9.67], "O53": [12.31, 9.49, 1.12], "O55": [3.08, 4.82, 8.61], "O57": [1.77, 0.77, 9.32], "O64": [1.31, 4.68, 1.89], "O68": [10.86, 4.94, 2.03], "Te69": [3.59, 4.18, 10.38], "Te70": [11.24, 2.15, 6.74], "Te72": [6.96, 2.78, 10.89], "Te76": [10.17, 2.0, 10.23], "Te82": [1.38, 4.2, 7.66], "Te94": [0.95, 3.06, 0.96]}}, {"charge": "0", "unpaired_electrons": 0, "lowest_of_the_charges_tried_at_fermi_levels": "above 0.97 eV", "unpaired_electrons_tried_in_either_method": [0], "starts": {"HSE06": 2, "r²SCAN": 3}, "largest_force_ev_per_angstrom": 0.029, "relaxed_positions_of_atoms_that_moved_over_0.15_angstrom": {"O4": [8.42, 5.56, 5.28], "O16": [2.34, -0.62, 7.04], "O17": [4.02, 2.5, 9.61], "O21": [1.48, 6.45, 3.77], "O22": [1.96, 5.12, 6.18], "O29": [1.76, 4.41, 10.78], "O40": [2.78, 2.65, 0.56], "O53": [12.27, 9.49, 1.1], "O55": [3.04, 4.83, 8.58], "O57": [1.78, 0.76, 9.29], "O64": [1.34, 4.69, 1.91], "Te69": [3.59, 4.23, 10.31], "Te82": [1.24, 4.12, 7.61], "Te94": [1.0, 3.07, 0.96]}}]}